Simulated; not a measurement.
{"formula": "KAgCd2Cl6", "space_group": "C2/c", "property": "orbital make-up of the electronic states", "method": {"name": "r²SCAN+rVV10, with Löwdin's projections of the states", "program": "our DFT code", "known_error": "In our tests on 61 crystals, our DFT code and VASP agreed within 0.05 eV on a centre and 1 point on a share nine times in ten, but another choice of orbitals often changes a share by 10 to 60% of itself, and typically moves a centre by 0.1 eV, or by 0.3 for an early metal's d and 0.7 for a metal's p."}, "notes": ["Our DFT code projects the states on free atoms' orbitals, made orthogonal by Löwdin's method, and our own script averages over energy, so counts and shares are approximate.", "A shell's centre is the mean energy of the middle 80% of its filled states, over all its element's atoms, and its marks are the means around their 10% and 90% points. Its count includes its share of the bonds, so a formally empty shell has one too.", "In our tests against measurement (in arXiv:1505.05245 and arXiv:2007.11150), r²SCAN put the d states of Zn and Cd 1.6 to 3.2 eV too high.", "Energies are from the valence-band top, and states are counted down to −12 eV, or −17 for K 3p, Cd 4d and Cl 3p. A shell may have gaps between its marks, so its centre is a mean and needn't be a level. Weight in a distant band can pull a mark far out, and the centre too.", "The shares of the highest filled and the lowest empty state are means over any states that are degenerate with them. Those within 0.3 eV can differ, since a flatter band nearby can outweigh that state.", "The remaining notes are on the crystal's structure and ground state.", "r²SCAN+rVV10 puts Cu's and Ag's filled d levels too high, so such a compound's gap is typically 1 to 2 eV too narrow, and can close."], "caution": "Some of these results are doubtful; see the notes after them.", "structure": {"cell": {"a": 13.621, "b": 11.667, "c": 7.583, "beta": 109.69}, "sites": [["K", "4e", 0, 0.1394, 0.25], ["Ag", "4e", 0, 0.7803, 0.25], ["Cd", "8f", 0.1864, 0.4342, 0.2153], ["Cl", "8f", 0.1234, 0.0607, 0.6476], ["Cl", "8f", 0.1134, 0.4103, 0.4806], ["Cl", "8f", 0.1376, 0.2482, 0.0561]], "relaxed_in": "r²SCAN+rVV10", "starting_structure": "a calculated one from the Alexandria database"}, "values": {"filled_shells": {"K 3p": {"electrons_per_atom": 6.0, "centre_eV": -11.9, "lower_mark_eV": -12.0, "upper_mark_eV": -11.8}, "Ag 4d": {"electrons_per_atom": 9.9, "centre_eV": -1.63, "lower_mark_eV": -3.1, "upper_mark_eV": -0.4}, "Cd 4d": {"electrons_per_atom": 10.0, "centre_eV": -7.6, "lower_mark_eV": -7.8, "upper_mark_eV": -7.0}, "Cl 3p": {"electrons_per_atom": 5.7, "centre_eV": -2.32, "lower_mark_eV": -4.0, "upper_mark_eV": -1.0}}, "shares_within_0.3_eV_of_the_valence_band_top_percent": {"Ag 4d": 49, "Cl 3p": 44, "Cd 4d": 1, "the rest": 6}, "shares_within_0.3_eV_of_the_conduction_band_bottom_percent": {"Cl 3p": 13, "Ag 4d": 1, "the rest": 86}, "shares_of_the_highest_filled_state_percent": {"Cl 3p": 48, "Ag 4d": 46, "Cd 4d": 1, "the rest": 5}, "shares_of_the_lowest_empty_state_percent": {"Cl 3p": 11, "Ag 4d": 1, "the rest": 88}}, "ground_state": {"method": "r²SCAN+rVV10", "program": "our DFT code", "energy_above_hull_meV_per_atom": 105, "magnetic_order": "none"}, "notes_on_the_results": {"notes": ["The highest energy at which K 3p holds most of the states is −11.82 eV, and the next band begins 3.95 eV above that.", "The rest of the states lies in shells that aren't named, such as most elements' outer s, or in no orbital, as between the atoms. At the conduction-band bottom it is so large that the named shells are a poor description. Most metals' empty p shells aren't projected on, so their neighbours' counts and shares take in part of that weight."]}, "run_times": {"this_property": ["Our DFT code, r²SCAN+rVV10 single point with density of states (20 atoms, 36 k-points, 392-point k-mesh for the density of states): 80 s on 16 vCPUs (Intel Xeon)."]}}